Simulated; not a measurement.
{"formula": "Y2InSi2", "space_group": "P4/mbm", "property": "Bader charges", "method": {"name": "r²SCAN, with Bader's analysis of the density", "program": "our DFT code", "known_error": "In our tests on over 100 crystals, our DFT code's and VASP's mean charges of an element differed by 0.01 e in the median, and by about 0.3 e at most, in perchlorates, where our DFT code's match a calculation with all the electrons."}, "notes": ["A Bader charge is not an oxidation state: in a salt it's usually smaller, and in an alloy it also counts how the atoms share the space.", "Our own script averages the atoms' charges, and gives any maximum of the density on a bond between two like atoms of a non-metal or metalloid to those atoms.", "Electrons between the atoms, as in an electride, count as an atom's unless the density has a maximum there."], "structure": {"cell": {"a": 7.194, "c": 4.206}, "sites": [["Y", "4g", 0.1798, 0.6798, 0], ["In", "2b", 0, 0, 0.5], ["Si", "4h", 0.3844, 0.8844, 0.5]], "relaxed_in": "r²SCAN", "starting_structure": "a calculated one from the Alexandria database"}, "values": {"mean_charges_e": {"Y": 1.56, "In": -0.4, "Si": -1.36}, "mean_basin_volumes_Å3": {"Y": 16.3, "In": 26.7, "Si": 24.8}}, "ground_state": {"method": "r²SCAN", "program": "our DFT code", "energy_above_hull_meV_per_atom": 8, "magnetic_order": "none"}, "run_times": {"this_property": ["Our DFT code, r²SCAN single point with Bader charges (10 atoms, 400 k-points): 19 s on 4 vCPUs (AMD EPYC)."]}}